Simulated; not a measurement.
{"series": "Loss of a proton from Fe(II) with 1 × L, at a net charge of −1", "what_changes": "the ligand L", "about": "These values are gathered from the members' own records, and the series may have further members that aren't given here. A pair of members is compared in the methods that have both. The methods disagree on it if two put it in opposite orders, each by more than any stated margin, and it's otherwise too close to tell if one is within that margin. Signs are counted likewise. A percentage is null where the mean size is within the margin. Agreement between methods doesn't show that they're right.", "quantities": [{"quantity": "pKa, with 12 outer waters", "methods_and_checks": ["Single points in def2-TZVPD and SMD water, with any CCSD(T) in a local approximation (DLPNO) and near its basis limit, on B3LYP-D4's structures and vibrations of the lowest forms that a learned potential proposed, at 25 °C. Any CCSD(T) has ωB97M-V's outer waters. All methods share their arrangements, which scatter by about 6 kJ/mol a solute, so small differences between members may be chance. Against 183 pKa values of complexes and oxoacids that were measured, or follow from measured constants, ωB97M-V's values with 12 outer waters were 1.6 powers of ten off on average (26% of their mean size), with a mean error of −0.3. The other methods' average misses were: PBE0-D3(BJ) 2.2, r²SCAN-D4 2.6, CCSD(T) 2.1 (on 81). Between like-charged cases that differ only in the ion or the ligand, the 1548 changes were off by 55% of their measured mean size, and 90% of the 1221 of a power of ten or more had the right sign. Within one oxidation state, the 563 changes were off by 80% of their measured mean size, and 85% of the 362 of a power of ten or more had the right sign. The check of ωB97M-V, whose marks were 2 powers of ten, 50% and 85%, was missed. "], "members": [{"member": "1-hydroxyethane-1,1-diphosphonate", "note": "[Fe(C₂H₅O₇P₂)(H₂O)₄]⁻ ⇌ [Fe(C₂H₄O₇P₂)(H₂O)₄]²⁻ + H⁺.", "ωB97M-V": 5.7, "PBE0-D3(BJ)": 4.5, "r²SCAN-D4": 4.3}, {"member": "citrate", "note": "[Fe(C₆H₅O₇)(H₂O)₃]⁻ ⇌ [Fe(C₆H₅O₇)(OH)(H₂O)₂]²⁻ + H⁺.", "ωB97M-V": 10.2, "PBE0-D3(BJ)": 9.9, "r²SCAN-D4": 8.2}], "agreement": {"margin": 0.5, "all methods": {"on_each_member's_sign": {"agree": 2, "disagree": 0}, "on_each_pair's_order": {"agree": 1, "disagree": 0}}, "PBE0-D3(BJ) against ωB97M-V": {"on_each_member's_sign": {"agree": 2, "disagree": 0}, "on_each_pair's_order": {"agree": 1, "disagree": 0}, "mean_difference": -0.75, "mean_absolute_difference_as_percent_of_the_mean_size": 9.4, "mean_absolute_difference_in_changes_between_members_as_percent_of_their_mean_size": 20.0}, "r²SCAN-D4 against ωB97M-V": {"on_each_member's_sign": {"agree": 2, "disagree": 0}, "on_each_pair's_order": {"agree": 1, "disagree": 0}, "mean_difference": -1.7, "mean_absolute_difference_as_percent_of_the_mean_size": 21.4, "mean_absolute_difference_in_changes_between_members_as_percent_of_their_mean_size": 13.3}}}, {"quantity": "pKa, with no outer waters", "methods_and_checks": ["Single points in def2-TZVPD and SMD water, with any CCSD(T) in a local approximation (DLPNO) and near its basis limit, on B3LYP-D4's structures and vibrations of the lowest forms that a learned potential proposed, at 25 °C. Each species' form was chosen by ωB97M-V, allowing for outer waters, and so needn't be its lowest without them, or in another method. Against 184 pKa values of complexes and oxoacids that were measured, or follow from measured constants, ωB97M-V's values with no outer waters were 3.7 powers of ten off on average (61% of their mean size), with a mean error of −1.6. The other methods' average misses were: PBE0-D3(BJ) 3.7, r²SCAN-D4 3.6, LC-ωPBE-D3(BJ) 3.8, CCSD(T) 4.3 (on 98). Between like-charged cases that differ only in the ion or the ligand, the 1583 changes were off by 91% of their measured mean size, and 87% of the 1256 of a power of ten or more had the right sign. Within one oxidation state, the 564 changes were off by 118% of their measured mean size, and 85% of the 363 of a power of ten or more had the right sign. The check of ωB97M-V, whose marks were 2 powers of ten, 50% and 85%, was missed. "], "members": [{"member": "1-hydroxyethane-1,1-diphosphonate", "note": "[Fe(C₂H₅O₇P₂)(H₂O)₄]⁻ ⇌ [Fe(C₂H₄O₇P₂)(H₂O)₄]²⁻ + H⁺.", "ωB97M-V": 9.0, "PBE0-D3(BJ)": 11.6, "r²SCAN-D4": 10.2, "LC-ωPBE-D3(BJ)": 11.5}, {"member": "citrate", "note": "[Fe(C₆H₅O₇)(H₂O)₃]⁻ ⇌ [Fe(C₆H₅O₇)(OH)(H₂O)₂]²⁻ + H⁺.", "ωB97M-V": 9.7, "PBE0-D3(BJ)": 12.8, "r²SCAN-D4": 11.0, "LC-ωPBE-D3(BJ)": 12.7}], "agreement": {"margin": 0.5, "all methods": {"on_each_member's_sign": {"agree": 2, "disagree": 0}, "on_each_pair's_order": {"agree": 1, "disagree": 0}}, "PBE0-D3(BJ) against ωB97M-V": {"on_each_member's_sign": {"agree": 2, "disagree": 0}, "on_each_pair's_order": {"agree": 1, "disagree": 0}, "mean_difference": 2.85, "mean_absolute_difference_as_percent_of_the_mean_size": 30.5, "mean_absolute_difference_in_changes_between_members_as_percent_of_their_mean_size": 71.4}, "r²SCAN-D4 against ωB97M-V": {"on_each_member's_sign": {"agree": 2, "disagree": 0}, "on_each_pair's_order": {"agree": 1, "disagree": 0}, "mean_difference": 1.25, "mean_absolute_difference_as_percent_of_the_mean_size": 13.4, "mean_absolute_difference_in_changes_between_members_as_percent_of_their_mean_size": 14.3}, "LC-ωPBE-D3(BJ) against ωB97M-V": {"on_each_member's_sign": {"agree": 2, "disagree": 0}, "on_each_pair's_order": {"agree": 1, "disagree": 0}, "mean_difference": 2.75, "mean_absolute_difference_as_percent_of_the_mean_size": 29.4, "mean_absolute_difference_in_changes_between_members_as_percent_of_their_mean_size": 71.4}}}]}